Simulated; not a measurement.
{"formula": "AgZn2Ga8", "space_group": "C2/m", "property": "plasma frequency and Fermi velocity", "method": {"name": "r²SCAN", "program": "The DFT code and BoltzTraP2 26.3.1", "known_error": "In our tests on 28 metals, its plasma frequencies missed the measured ones by 13% in the median and were mostly too high, most of all in the magnets Fe and FeSn, at 1.7 and 2.6 times the measured."}, "notes": ["BoltzTraP2 interpolated the bands from 16490 irreducible k-points. The sums over the Fermi surface are at 300 K, without spin–orbit coupling. The plasma frequency is Drude's, unscreened. All electrons are taken to have one mean free path λ, which isn't calculated. Correlations that make electrons heavier are left out."], "values": {"plasma_frequency_eV": 5.94, "rms_fermi_velocity_1e5_m_per_s": 9.44, "resistivity_times_mean_free_path_1e-16_ohm_m2": 14.1, "lowest_plasma_frequency_eV": 4.92, "highest_plasma_frequency_eV": 7.18, "resistivity_times_mean_free_path_along_best_axis_1e-16_ohm_m2": 9.89, "resistivity_times_mean_free_path_along_worst_axis_1e-16_ohm_m2": 19.4}, "structure": {"cell": {"a": 10.75, "b": 8.263, "c": 4.701, "beta": 101.32}, "sites": [["Ag", "2a", 0, 0, 0], ["Zn", "4i", 0.1274, 0, 0.5646], ["Ga", "4i", 0.2501, 0, 0.1431], ["Ga", "4i", 0.3734, 0, 0.7066], ["Ga", "8j", 0.0662, 0.2882, 0.7776]], "relaxed_in": "r²SCAN", "starting_structure": "a calculated one from the Alexandria database"}, "ground_state": {"method": "r²SCAN", "program": "dft", "energy_above_hull_meV_per_atom": 109, "magnetic_order": "none"}, "notes_on_the_results": {"notes": ["The plasma frequency is 7.18 eV at 20° from the normal to the ab plane, 5.46 along b and 4.92 at 20° from a, with a root mean square of 5.94. On their own k-mesh, these sums have 0.28 states per eV and atom at the Fermi level.", "The resistivity times λ is 9.89 × 10⁻¹⁶ Ω m² at 21° from the normal to the ab plane, 16.6 along b and 19.4 along [10−1], with a harmonic mean of 14.1."]}, "run_times": {"this_property": ["r²SCAN single point with band energies, 23 runs (11 atoms, 252 k-points): from 15 s (bands at 320 k-points) to 1.7 min (bands at 1,832 k-points) on 16 vCPUs, summing to 21 min.", "BoltzTraP2, band interpolation and Boltzmann transport, 4 runs (11 atoms, 7 bands): from 11 s (109 irreducible k-points) to 33 s (2,114 irreducible k-points) on 4 vCPUs (AMD EPYC), summing to 78 s.", "BoltzTraP2, band interpolation and Boltzmann transport, 2 runs (11 atoms, 7 bands): 91 s (6,106 irreducible k-points) and 14 min (16,490 irreducible k-points) on 32 vCPUs (Intel Xeon).", "Together these used 14 vCPU-hours."]}}